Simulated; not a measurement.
{"formula": "AgPuH2Br8", "space_group": "P-1", "property": "band gap", "method": {"name": "HSE06, without phonons or spin–orbit coupling", "program": "dft", "known_error": "We have no test on such magnets, and in our tests on four magnetic dioxides of actinides HSE06 missed the measured gap by 0.3 eV on average."}, "notes": ["The least direct gap is taken within one spin.", "HSE06's band edges were sought on its k-mesh, at points where the ground state's bands lie at or near their edges, and where its own levels pointed to a narrower gap. So a place that symmetry doesn't fix is usually taken from those bands, and is only rough.", "Spin–orbit coupling, which is left out, splits a partly filled f shell, and may change this gap markedly.", "Coordinates of k are in the reciprocal axes of the conventional cell.", "The remaining notes are on the crystal's structure and ground state.", "A partly filled 5f shell has several states in r²SCAN, and a calculation can end in one that is up to 0.1 eV per atom above the lowest, with another gap and another ranking of the magnetic orders.", "r²SCAN puts the filled 5f levels of plutonium too high and the empty ones too low, so the real gap may be much wider than r²SCAN's, as it was by 1.5 to 2 eV in our tests of three dioxides.", "r²SCAN+rVV10 can choose the wrong magnetic order, or give one to a crystal that really has none."], "caution": "The crystal's structure or ground state is in some doubt; see the notes after the results.", "structure": {"cell": {"a": 6.457, "b": 7.464, "c": 6.972, "alpha": 90.08, "beta": 88.66, "gamma": 90.02}, "sites": [["Ag", "1a", 0, 0, 0], ["Pu", "1c", 0, 0.5, 0], ["H", "2i", 0.2592, 0.19, 0.3501], ["Br", "2i", 0.2538, 0.2419, 0.8374], ["Br", "2i", 0.2502, 0.7574, 0.8328], ["Br", "2i", 0.2492, 0.5026, 0.3114], ["Br", "2i", 0.2592, 0.9956, 0.3479]], "relaxed_in": "r²SCAN+rVV10", "starting_structure": "a calculated one from the Alexandria database"}, "values": {"band_gap_eV": 0.81, "gap_type": "indirect", "valence_top_at": "near k = (0.34, −0.5, 0.12)", "conduction_bottom_at": "near k = (0.1, 0.5, −0.15)", "least_direct_gap_eV": 0.85, "least_direct_gap_at": "zone-boundary point k = (0, 0.5, −0.5)", "band_gap_with_spin_orbit_eV": null}, "ground_state": {"method": "r²SCAN+rVV10", "program": "dft", "energy_above_hull_meV_per_atom": 20, "band_gap_eV": 0.25, "band_gap_with_spin_orbit_eV": 0.25, "magnetic_order": "ferrimagnetic", "kind_of_order_is_decided_in_this_method": false}, "notes_on_the_results": {"notes": ["Both edges belong to the majority spin.", "HSE06 with spin–orbit coupling isn't set up here for magnets. The change that the coupling makes in r²SCAN+rVV10 would leave a gap of 0.82 eV, but what it does to this partly filled shell there needn't hold in HSE06.", "The remaining notes are on the crystal's structure and ground state.", "The ground state's moments on plutonium are the spins alone, without the orbital moments that spin–orbit coupling brings. The real moments on plutonium, and their order, may be quite different, or they may vanish.", "The magnetic order is undecided, since the lowest states are too close to rank with confidence.", "The gap depends on the order: in r²SCAN+rVV10 and on the same k-points, another state, with opposed spins and no net moment, has a gap that is 0.09 eV wider."]}, "run_times": {"this_property": ["HSE06 single point with band energies, 3 runs (12 atoms, 24 k-points, bands at 7 k-points, spin-polarised): 4.7 to 12 min each on 16 vCPUs, summing to 21 min.", "PBEsol+U single point, 2 runs (12 atoms, 8 k-points, spin-polarised): 17 to 26 s each on 4 vCPUs (Intel Xeon).", "PBEsol+U search for the lowest filling of the orbitals (12 atoms, 8 k-points, spin-polarised, light settings): 47 s on 4 vCPUs (Intel Xeon).", "Together these used 5.8 vCPU-hours."]}}